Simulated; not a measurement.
{"step": "cyclo[CH2CH2CHCHCH]* → CpH* + H*", "abbreviations": {"CpH": "cyclopentadiene, C5H6"}, "face": "CoAl(110)", "about": "Part of a network of reactions for the thermal atomic layer deposition of CoAl on itself. The slab was cut from the crystal at rev-vdW-DF2's lattice (a = 2.839 Å), and is 6.2 Å thick, with its lowest 50% of atoms held and Al and Co outermost. It's the face that NiAl and RhAl have lowest in rev-vdW-DF2, and its surface energy is 5% above that of CoAl's own lowest, (210), at the middle of the film's range of chemical potentials. In rev-vdW-DF2's tests of this slab with Cl, CO and an adatom, a finer k-mesh than the energies' moved an energy of adsorption by up to 0.02 eV (0.8%), a wider cell (where the site was the same) by 0.006 eV (0.3%), and more held layers by 0.04 eV (1.9%), where the percentages are of those energies' mean size. The clean slab has no moment in rev-vdW-DF2, but r²SCAN+rVV10 has a magnetic state that is 41 meV an atom lower, which isn't used.", "method": "Plane-wave PAW DFT in our DFT code. rev-vdW-DF2 made the structures and vibrations, from starts that learned potentials proposed, and r²SCAN+rVV10, optB88-vdW and RPBE are single points on those structures. optB88-vdW is close kin to rev-vdW-DF2, so their agreement shows little, and RPBE has no dispersion, so it binds large fragments too weakly. A star marks what is adsorbed. Each fragment is alone in its cell on a clean face, where a film that grows is crowded and rough. Energies are electronic, with no zero-point energy unless they say so. The slab is Al32Co32, with its lowest 32 atoms held, in a cell of 0.91 nm² by 22.5 Å, with a dipole correction. Its k-mesh is 2×2 shifted for structures and 3×3 shifted for energies, which are extrapolated from a Gaussian smearing of 0.2 eV. Each energy had a search for lower electronic states. rev-vdW-DF2's also tested for a magnet, and the other methods have spin only where it found one. Wavenumbers are with the slab held still, so by the reduced mass the stretch of a bond to one of its atoms is too low, by up to about half where that atom is much the lighter. Reactants and products are each at their lowest found, and apart, from runs that aren't among those timed here. Atoms count as bonded within 1.22 times the sum of their covalent radii plus 0.1 Å, and hollows of different stacking aren't told apart.", "search": "The learned potential PET-MAD began 18 scans and 40 guesses with the bonds half made, and refined the lowest, which it also tried at 24 other places. Another learned potential climbed from 32 copies of the lowest tops. DFT tried 2 of the lowest paths, and a lower one may exist. Moves between sites and conformers are taken to be faster than the step. One calculator jumped between all these structures, which is the likely cause of any warning on its trajectory's energy.", "known_errors": ["Against 15 barriers of small molecules on Ru, Rh, Ir and NiAl, derived from measurements (three are those of functionals that match molecular beams, one of them RPBE), the mean absolute error was 0.41 eV (46% of the mean size) in rev-vdW-DF2, 0.50 (55%) in r²SCAN+rVV10, 0.35 (39%) in optB88-vdW and 0.16 (18%) in RPBE. On average rev-vdW-DF2 put the 7 from the gas 0.56 eV (77%) too low, the 5 splittings on the surface 0.29 eV (31%) too low and the 3 recombinations 0.28 eV (22%) too high. In rev-vdW-DF2, 29 differences between them of over 0.2 eV (0.87 on average) were 58% off, and 86% had the right sign. So rev-vdW-DF2 missed our pass mark (0.2 eV and 25%, with differences under 50% off and 85% right in sign). RPBE met it. Trends between faces are barely tested. No measured case had a halogen, a precursor or a large ligand, or was on Mo or a silicide.", "A random 162 steps were searched again on PET-MAD alone, about three times as hard and from another seed. In rev-vdW-DF2 its top was over 0.1 eV lower (about 14% of a typical barrier) in 24, and that much higher in 11. Only 10 of the lower ones were converged saddles that lead to the products, and those were at most 0.5 eV lower.", "As a test of the program alone, VASP made r²SCAN+rVV10 single points on the same structures for 1099 steps of smaller fragments without spin. Its barriers differed from our DFT code's by a mean 0.004 eV (0.6% of their mean size), and by at most 0.03."], "outcome": "The top is a saddle that was converged on DFT's forces, with a negative curvature along its mode. DFT relaxations from its two sides gave the structures before and after it. Those could stop at 0.05 eV/Å, so either may be a shelf and no true minimum.", "top_above_the_reactants_eV": {"rev-vdW-DF2": 0.37, "r²SCAN+rVV10": 0.24, "optB88-vdW": 0.47, "RPBE": 0.52, "range": "0.28 eV, 70% of their mean size (0.23 eV without RPBE)"}, "reaction_energy_eV": {"rev-vdW-DF2": -0.72, "r²SCAN+rVV10": -0.93, "optB88-vdW": -0.61, "RPBE": -0.54, "range": "0.39 eV, 56% of their mean size (0.32 eV without RPBE)", "signs": "agree"}, "rates": {"about": "By transition-state theory, at kT/h over the highest in free energy of the top and the two sides, with no tunnelling, diffusion or count of equivalent paths. Where two fragments meet, a constant is per site, and is to be multiplied by both coverages. The adsorbate's atoms vibrate harmonically on a rigid slab, with imaginary modes and those under 50 cm⁻¹ raised to that, which understates the entropy of what is loosely bound.", "°C": [200, 300, 400], "forward": {"rev-vdW-DF2_zero_point_change_to_the_top_eV": -0.12, "rev-vdW-DF2_prefactor_over_the_top_at_300_°C_per_s": "1.2e+12", "log10_rate_constant_per_s": {"rev-vdW-DF2": [9.4, 9.9, 10.3], "r²SCAN+rVV10": [10.8, 11.0, 11.2], "optB88-vdW": [8.3, 9.0, 9.5], "RPBE": [7.8, 8.5, 9.1], "range": [3.0, 2.5, 2.1], "range_without_RPBE": [2.5, 2.0, 1.7]}}, "backward": {"rev-vdW-DF2_zero_point_change_to_the_top_eV": 0.01, "rev-vdW-DF2_prefactor_over_the_top_at_300_°C_per_s": "5.2e+12", "log10_rate_constant_per_s": {"rev-vdW-DF2": [0.9, 3.0, 4.5], "r²SCAN+rVV10": [0.1, 2.3, 3.9], "optB88-vdW": [1.0, 3.1, 4.5], "RPBE": [1.2, 3.3, 4.7], "range": [1.1, 1.0, 0.8], "range_without_RPBE": [0.9, 0.8, 0.6]}}}, "in_rev-vdW-DF2": {"apart": {"cyclo[CH2CH2CHCHCH]*": "C to 1 Al and 2 Co; C to 1 Co (×2)", "CpH*": "C to 1 Al and 1 Co (×2); C to 1 Co (×2)", "H*": "H to 2 Co"}, "along_the_path": {"before": {"eV_against_the_top_on_the_structures_mesh": -0.07, "parting_C8–H9_Å": 1.21, "bonded": "C to 1 Co (×3); H to 1 Co; C to 1 Al and 1 Co"}, "top": {"eV_against_the_top_on_the_structures_mesh": 0.0, "parting_C8–H9_Å": 1.47, "bonded": "C to 1 Co (×3); H to 1 Al and 1 Co; C to 1 Al and 1 Co"}, "after": {"eV_against_the_top_on_the_structures_mesh": -0.84, "parting_C8–H9_Å": 2.52, "bonded": "C to 1 Al and 1 Co (×2); C to 1 Co (×2); H to 1 Al and 2 Co"}}, "at_the_top": {"bonds_to_the_slab_Å": {"C1–Co(s)": [2.03], "C3–Co(s)": [2.09], "C8–Co(s)": [2.1], "H9–Co(s)": [1.56], "H9–Al(s)": [2.02], "C11–Co(s)": [2.15], "C11–Al(s)": [2.3]}, "own_bonds_Å": {"C1–C3": 1.44, "C3–C5": 1.54, "C5–C8": 1.53, "C1–C11": 1.5, "C8–C11": 1.46}, "bader_charge_e": -0.88, "bader_charges_e": {"C1": -0.2, "C3": -0.2, "C5": 0.0, "C8": -0.09, "C11": -0.35}, "work_function_eV": {"clean": 5.0, "with_it": 3.92}, "d_band_centre_of_the_bonded_atoms_when_clean_eV": -0.72, "largest_move_of_a_slab_atom_Å": 0.32, "wavenumbers_cm-1": "736i 116 138 166 271 339 353 478 553 599 707 712 846 854 887 906 925 943 980 1040 1047 1110 1179 1194 1235 1252 1285 1335 1434 1744 2858 2892 3005 3014 3027 3042", "structure_Å": "C1 0.00 0.00 1.84; H2 0.21 -0.97 2.30; C3 -1.27 0.67 1.97; H4 -2.11 0.13 2.42; C5 -0.99 2.07 2.53; H6 -1.68 2.88 2.23; H7 -1.08 2.02 3.64; C8 0.47 2.33 2.18; H9 0.72 3.42 1.21; H10 1.04 2.96 2.88; C11 1.07 1.05 1.83; H12 2.06 0.80 2.22; Co(s) -0.84 0.13 0.00; Co(s) 0.87 2.33 0.11; Al(s) -0.02 4.76 -0.10; Al(s) 1.73 0.01 -0.12"}}, "run_times": ["a search for a fragment's poses with the learned potential PET-MAD (76 atoms): 509 s on 16 vCPUs (AMD EPYC).", "a search for a step's saddles with the learned potential PET-MAD (76 atoms): 965 s on 16 vCPUs (AMD EPYC).", "rev-vdW-DF2 search for a saddle and its ends in our DFT code, with the learned potential PET-MAD choosing the steps (76 atoms): 395 s on 16 vCPUs (AMD EPYC).", "rev-vdW-DF2 relaxation of a slab in our DFT code (64 atoms): 17 s on 16 vCPUs (AMD EPYC).", "rev-vdW-DF2 single point on a slab in our DFT code, with a search for lower electronic states, 3 runs (64 to 76 atoms): 11 to 376 s each on 16 vCPUs (AMD EPYC).", "r²SCAN+rVV10 single point on a slab in our DFT code, with a search for lower electronic states, 2 runs (64 to 76 atoms): 62 to 104 s each on 16 vCPUs (AMD EPYC).", "optB88-vdW single point on a slab in our DFT code, with a search for lower electronic states, 2 runs (64 to 76 atoms): 23 to 41 s each on 16 vCPUs (AMD EPYC).", "RPBE single point on a slab in our DFT code, with a search for lower electronic states, 2 runs (64 to 76 atoms): 15 to 35 s each on 16 vCPUs (AMD EPYC).", "searches for saddles and their ends with a learned potential, and not DFT (76 atoms): 21 s on one shared H100.", "rev-vdW-DF2 force constants of an adsorbate by finite differences in our DFT code, 2 runs (76 atoms): 478 to 570 s each on 16 vCPUs (AMD EPYC)."]}